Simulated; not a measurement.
{"formula": "KNiIO6", "space_group": "P312", "property": "electric field gradients and quadrupole couplings", "method": {"name": "r²SCAN", "program": "our DFT code", "known_error": "In our tests on 74 crystals, 83 quadrupole couplings of various elements lay typically 10% from the measured ones, and within 25% four times in five, though small ones can be far off."}, "notes": ["The gradients are for atoms at rest. Vzz is the tensor's principal value of largest size. A coupling is the size of eQVzz/h, for the isotope's tabulated quadrupole moment Q (Stone, IAEA, INDC(NDS)-0833, 2021).", "Spin–orbit coupling is left out, which can move the gradients at and beside I. In our tests it moved some heavy elements' by next to nothing, and Bi's in Bi₂Se₃ by over half.", "The gradient at Ni is less sure than the known error says. In our repeats of gradients over 0.3 × 10²¹ V/m² that passed our other checks, our DFT code's and VASP's sizes differed by over a quarter at 17 of 48 sites of Ni and 12 of 44 of Ir, against 4% of all others.", "The remaining notes are on the crystal's structure and ground state.", "The gap in r²SCAN is typically 20 to 30% too narrow, by our tests."], "values": {"sites": {"K": {"Vzz_1e21_V_per_m2": -3.17, "asymmetry": 0.0, "isotope": "39K", "quadrupole_coupling_size_MHz": 4.62, "highest_NQR_line_MHz": 2.31}, "Ni": {"Vzz_1e21_V_per_m2": 1.5, "asymmetry": 0.0, "isotope": "61Ni", "quadrupole_coupling_size_MHz": 5.89, "highest_NQR_line_MHz": 2.95}, "I": {"Vzz_1e21_V_per_m2": 3.79, "asymmetry": 0.0, "Vzz_axis": "along c", "isotope": "127I", "quadrupole_coupling_size_MHz": 63.1, "highest_NQR_line_MHz": 18.9}, "O": {"Vzz_1e21_V_per_m2": -14.1, "asymmetry": 0.71, "isotope": "17O", "quadrupole_coupling_size_MHz": 8.73, "highest_NQR_line_MHz": 2.42}}}, "structure": {"cell": {"a": 4.954, "c": 6.076}, "sites": [["K", "1a", 0, 0, 0], ["Ni", "1d", "1/3", "2/3", 0.5], ["I", "1f", "2/3", "1/3", 0.5], ["O", "6l", 0.0028, 0.3769, 0.6733]], "relaxed_in": "r²SCAN", "starting_structure": "a calculated one from the Materials Project"}, "ground_state": {"method": "r²SCAN", "program": "our DFT code", "energy_above_hull_meV_per_atom": 0, "magnetic_order": "none"}, "notes_on_the_results": {"notes": ["By Löwdin's projections, I's p orbital along the axis of Vzz holds 0.81 electrons, and the two across it 0.83 each on average. These counts move charge from anions to cations, so they compare only between sites with like neighbours, and to about 0.03 electron. In our tests an imbalance of under 0.2 electron followed the gradient poorly."]}, "run_times": {"this_property": ["Our DFT code, r²SCAN single point with electric field gradients (9 atoms, 294 k-points): 9 s on 4 vCPUs (AMD EPYC).", "Our DFT code, r²SCAN single point (9 atoms, 294 k-points): 12 s on 4 vCPUs (AMD EPYC).", "Together these used 84 vCPU-seconds."]}}